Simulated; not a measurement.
{"what": "The least recoil energy that knocks WO off a surface, as in sputtering and in the ion step of plasma atomic layer etching", "surface": "bare W(110), then modified (added O: 18 in the cell, or 21.2 per nm²)", "kick": "It's given to the group WO, led by its W, with ligands that it shared with its neighbours, along the outward normal. All its atoms get the same velocity, whereas a real collision usually hits one. Of a recoil of the W alone, only 92% would be the motion of the group as a whole, so its threshold could be quite different.", "series": "Other records change the material, its ending, the modifier, its coverage, the kicked atoms or the angle.", "method": "Born–Oppenheimer molecular dynamics in plane-wave PAW DFT, with r²SCAN in VASP, a cutoff of 400 eV and no dipole correction. It has a shifted 2×2 mesh, Gaussian smearing of 0.2 eV, whose free energy it follows, and the PAW files O and W.", "search": "The kicked atoms are given one common velocity, and the rest start still, at 0 K. Velocity Verlet moves them on VASP's forces, with no thermostat and a time step that keeps each move under about 0.1 Å. As bonds stretch, the electrons are solved again from spin-polarised starts, and a lower state is taken. A trial near the threshold then goes back to about where that state became the lower. The energy that it still gains is added to the outward motion of the kicked atoms and their ligands. A trial ends once the leading atom has turned back, or has come clear, with whatever it carries, by 2.5 Å more than the covalent radii's sum and at least 4 Å, or by 0.8 Å less once it's over the whole slab and pulled by under 0.2 eV/Å. One that does neither in 1.6 ps or 700 steps, or that nears the slab's next image, counts as not leaving. One that is clear counts as leaving if it has energy to spare. That is its kinetic energy along the normal, less the binding that remains and the numerical drift of the total energy, of which a hot molecule, or one with atoms that weren't kicked, is charged only its rise's share. The binding comes from the slab and the fragment calculated apart, each neutral and as it stands. Kicks are tried until one that takes it off and one that doesn't lie within 6%. That assumes that a stronger kick never does less, which can fail where the atom runs into others or can take them with it.", "limits": "This is one site and one direction, and counts only the first flight. What leaves is taken to be neutral, and the electrons stay in their lowest state that was found. Their total spin is free to change, which a real flight may be too quick for, and would then cost more. There are no vibrations, which would spread the threshold, and no spin–orbit coupling, which would lower it for a heavy open-shell atom. It isn't the ion energy at which sputtering begins, since an ion passes on only part of its energy, and that has to be turned outwards.", "check_against_measurements": "Three thresholds in r²SCAN were checked against electron-beam damage. A threshold's largest part is the energy to free an atom, which was checked by 24 elements' cohesive energies, without zero-point or spin–orbit terms. In r²SCAN those are a mean of 0.36 eV (6%) off, and the differences between elements 0.51 eV (25%), of which 94% have the right sign. The three thresholds meet the marks that were set beforehand, but those differences miss theirs, of 20%, so a comparison between elemental solids is rough. W's own cohesive energy is 8.06 eV, 9.4% under the measured one (Kittel, 2005). Its bonds to other elements weren't checked.", "slab": "W₆₀O₁₈, over 85 Å². The slab was cut from the bulk crystal, with 5 atomic layers. The lowest 2 are held at the bulk's places. The modified layer is the lowest, in r²SCAN+rVV10 in our DFT code, of those that learned potentials proposed after 19,048 trial structures. A plasma leaves a layer that is less ordered, and often thicker. Its lattice is r²SCAN+rVV10's, from our DFT code. Its free atoms were relaxed in r²SCAN in VASP, to a largest force of 0.03 eV/Å.", "threshold_in_r²SCAN": {"no_threshold": "The search was stopped unfinished, for want of computing time. A kick of 19.22 eV took the W off, as W₂O₅. The threshold may be much lower."}, "the_kicked_atoms": {"about": "In r²SCAN, before the kick. Bonds are judged by distance, up to 1.25 times the covalent radii's sum, but none is counted between a compound's cations, and only one for an H on a non-metal. Bader's charges scatter by about 0.1 e between like atoms.", "kicked_mass_Da": 199.8, "depth_of_the_W_under_the_highest_atom_Å": 3.89, "bonds_to_the_rest_Å": {"W–W": [2.74, 2.77, 2.79, 2.84, 2.98, 3.05, 3.1, 3.16, 3.19, 3.96], "W–O": [2.01, 2.14, 2.24], "O–W": [2.06, 2.11]}, "bonds_within_the_group_Å": {"W–O": [1.98]}, "in_the_way": "Going straight, a kicked W would pass 1.73 Å from O 62. They're 2.24 Å apart at rest, and their covalent radii sum to 2.28. That atom is carried off too.", "Bader_charges_e": {"the_kicked_W": 1.22, "the_whole_group": 0.2, "mean_of_the_atoms_that_hold_it": {"O": -1.02, "W": 0.86}}}, "frozen_removal_energy": {"about": "The energy to take the kicked atoms far away with every atom frozen, theirs and the slab's, as single points on the r²SCAN structure. The slab and the free atoms are each neutral, and each the lowest that a few starting spins led to. The other methods start from r²SCAN's electronic states, and only rVV10 has long-range dispersion. Nothing relaxes, so it's more than a desorption energy.", "eV": {"r²SCAN": 13.51, "r²SCAN+rVV10": 14.08, "PBEsol": 14.27, "RPBE": 11.41}, "the_methods": "agree that it costs energy", "spread_eV": 2.87, "spread_%_of_r²SCAN's": 21.2, "moments_in_r²SCAN_μB": {"free WO": 4, "the slab that is left": 0.0}}, "trials_in_r²SCAN": [{"kick_eV": 19.22, "outcome": "W₂O₅ leaves", "after_fs": 603, "steps_calculated": 263, "highest_rise_of_the_group's_centre_Å": 9.64, "binding_that_remains_eV": 0.25, "spare_eV": 0.33, "drift_of_the_total_energy_%_of_the_kick": 4.3}], "the_slowest_flight_that_left": {"about": "In r²SCAN, after the kick of 19.22 eV. The rise, the kinetic energy and the pull are along the normal, for the centre of mass of the kicked atoms with any ligands that hung on them, less any that have broken away. Their moment is that within the PAW spheres, which hold only part of it.", "columns": ["fs", "rise_Å", "kinetic_energy_eV", "the_cell's_potential_energy_eV", "pull_back_eV_per_Å", "moment_μB"], "rows": [[13.63, 0.57, 16.59, 2.41, 6.92, 0.0], [24.89, 1.0, 14.08, 4.1, 3.8, 0.0], [39.1, 1.51, 12.81, 4.98, 2.26, 0.0], [54.19, 2.03, 11.36, 6.57, 3.87, 0.78], [70.5, 2.55, 9.37, 7.25, 3.4, 1.32], [86.7, 3.01, 7.7, 7.88, 4.22, 0.21], [108.18, 3.55, 5.69, 9.32, 1.61, 0.64], [129.05, 4.03, 5.11, 8.81, 1.05, 0.64], [151.96, 4.53, 4.92, 9.6, 0.6, 0.76], [175.02, 5.03, 4.77, 9.82, 1.04, 0.8], [197.87, 5.51, 4.37, 11.22, 0.47, 0.82], [224.63, 6.02, 3.02, 11.83, 2.88, 0.84], [258.98, 6.53, 1.64, 11.66, 1.25, 0.79], [299.99, 7.03, 1.51, 10.25, 0.72, 0.74], [347.94, 7.51, 0.73, 11.24, -3.74, 0.82], [392.92, 8.02, 1.65, 11.61, -0.16, 0.83], [432.7, 8.54, 2.15, 12.04, 2.37, 0.86], [474.54, 9.01, 0.82, 12.82, -0.08, 0.54], [554.9, 9.5, 0.26, 13.61, 0.73, 0.69]], "hardest_pull_eV_per_Å": 6.92, "at_a_rise_of_Å": 0.57, "as_W₂O₅_comes_clear": {"angle_from_the_normal_deg": 32, "kinetic_energy_of_its_sideways_motion_eV": 0.37, "kinetic_energy_of_its_rotation_and_vibration_eV": 3.57, "kinetic_energy_of_the_slab_eV": 3.37, "largest_move_of_an_atom_of_the_slab_Å": 1.81}}, "tests_of_the_method": {"The frozen removal energy in r²SCAN on a shifted 4×4 mesh": {"eV": 13.49, "difference_eV": -0.02, "difference_%": -0.1}}, "structure": {"about": "In Å, with atoms counted from 0.", "cell": [[10.485, 0.0, 0.0], [-3.813, 8.088, 0.0], [0.0, 0.0, 26.8]], "symbols": ["W", "W", "W", "W", "W", "W", "W", "W", "W", "W", "W", "W", "W", "W", "W", "W", "W", "W", "W", "W", "W", "W", "W", "W", "W", "W", "W", "W", "W", "W", "W", "W", "W", "W", "W", "W", "W", "W", "W", "W", "W", "W", "W", "W", "W", "W", "W", "W", "W", "W", "W", "W", "W", "W", "W", "W", "W", "W", "W", "W", "O", "O", "O", "O", "O", "O", "O", "O", "O", "O", "O", "O", "O", "O", "O", "O", "O", "O"], "positions": [[-0.477, 4.718, 2.0], [0.0, 7.414, 2.0], [1.43, 0.674, 2.0], [1.906, 3.37, 2.0], [2.383, 6.066, 2.0], [4.289, 2.022, 2.0], [4.766, 4.718, 2.0], [5.242, 7.414, 2.0], [6.672, 0.674, 2.0], [7.149, 3.37, 2.0], [-2.86, 6.066, 2.0], [-0.953, 2.022, 2.0], [0.953, 5.392, 4.235], [5.242, 0.0, 4.235], [2.86, 1.348, 4.235], [3.336, 4.044, 4.235], [3.813, 6.74, 4.235], [5.719, 2.696, 4.235], [6.196, 5.392, 4.235], [0.0, 0.0, 4.235], [8.102, 1.348, 4.235], [-1.906, 4.044, 4.235], [-1.43, 6.74, 4.235], [0.477, 2.696, 4.235], [2.392, 6.064, 6.479], [6.683, 0.674, 6.454], [4.277, 2.046, 6.465], [4.761, 4.705, 6.512], [5.235, 7.389, 6.492], [7.152, 3.364, 6.462], [-2.863, 6.052, 6.455], [1.423, 0.666, 6.46], [-0.943, 2.008, 6.47], [-0.463, 4.702, 6.475], [-0.006, 7.427, 6.42], [1.925, 3.363, 6.492], [3.843, 6.668, 8.777], [8.131, 1.314, 8.683], [5.752, 2.67, 8.721], [6.209, 5.353, 8.736], [0.029, -0.057, 8.691], [-1.876, 3.993, 8.704], [-1.402, 6.689, 8.664], [2.874, 1.259, 8.681], [0.525, 2.63, 8.766], [0.904, 5.446, 8.613], [5.234, 0.066, 8.613], [3.338, 3.968, 8.845], [5.411, 7.292, 10.962], [-0.937, 1.797, 10.902], [7.194, 3.227, 10.985], [-2.665, 5.947, 10.926], [1.528, 0.497, 10.867], [-0.429, 4.465, 10.95], [0.063, 7.152, 10.927], [4.33, 1.821, 10.937], [1.358, 2.524, 13.464], [2.615, 5.886, 13.181], [6.864, 0.532, 10.897], [5.089, 4.696, 11.098], [5.574, 3.036, 12.184], [-1.506, 7.178, 12.138], [-1.207, 9.802, 12.361], [-0.104, 0.48, 12.167], [6.232, 5.947, 12.203], [-2.625, 1.754, 12.157], [4.093, 4.926, 13.064], [5.882, -1.215, 10.085], [3.472, 3.637, 10.875], [1.368, 4.064, 9.99], [2.497, 6.666, 14.684], [3.659, 7.221, 12.197], [1.9, 4.112, 14.035], [1.27, 8.427, 12.004], [0.904, 5.695, 12.159], [-2.059, 4.492, 12.149], [-0.071, 3.014, 12.371], [0.955, 1.588, 14.827]], "held_atoms": [0, 1, 2, 3, 4, 5, 6, 7, 8, 9, 10, 11, 12, 13, 14, 15, 16, 17, 18, 19, 20, 21, 22, 23], "kicked_atoms": [55, 73], "direction_of_the_kick": [0, 0, 1], "moves_of_over_0.2_Å_by_the_end_of_the_trial_at_19.22_eV": {"W 46": [0.08, -0.14, 0.14], "W 47": [0.0, 0.08, -0.2], "W 48": [-0.18, -0.09, 0.0], "W 49": [0.15, 0.08, 0.18], "W 52": [-0.24, -0.07, 0.07], "W 54": [-0.28, 0.04, -0.04], "W 55": [-3.33, 2.21, 9.64], "W 56": [1.54, 0.14, 3.92], "W 59": [-0.02, -0.25, -0.05], "O 60": [-6.14, 0.51, 8.15], "O 62": [-0.92, 1.41, 6.61], "O 63": [-0.27, -0.08, 0.06], "O 64": [-0.24, -0.17, 0.02], "O 66": [-0.35, -0.54, -0.42], "O 67": [-0.75, 1.38, 0.89], "O 68": [0.53, -0.85, -0.92], "O 69": [0.29, -0.06, -0.07], "O 70": [0.2, -0.54, 0.02], "O 72": [1.19, -1.18, 1.7], "O 73": [-3.21, 2.72, 9.6], "O 76": [0.44, 0.03, -0.32], "O 77": [2.94, -0.28, 2.79]}}, "run_times": ["r²SCAN relaxation in VASP (78 atoms): 1,672 s on 32 vCPUs (AMD EPYC).", "single point in VASP (r²SCAN), 5 runs (71 to 78 atoms): 887 to 1,825 s each on 32 vCPUs (AMD EPYC, Intel Xeon).", "single points of a free atom or molecule in VASP, in several spin states (r²SCAN), 2 runs (2 to 7 atoms): 221 to 430 s each on 16 vCPUs (AMD EPYC, Intel Xeon).", "a leg of a r²SCAN trajectory in VASP, 18 runs (78 atoms): 4,577 to 9,989 s each on 32 vCPUs (AMD EPYC, Intel Xeon).", "single points in VASP (r²SCAN, r²SCAN+rVV10, PBEsol, RPBE), 2 runs (76 to 78 atoms): 657 to 700 s each on 32 vCPUs (AMD EPYC).", "single points of a free atom or molecule in VASP, in several spin states (r²SCAN, r²SCAN+rVV10, PBEsol, RPBE) (2 atoms): 220 s on 16 vCPUs (AMD EPYC).", "r²SCAN single point in VASP, with Bader's charges by critic2 (78 atoms): 501 s on 32 vCPUs (AMD EPYC)."]}